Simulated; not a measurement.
{"formula": "HfPd6Bi", "space_group": "P4/mmm", "property": "relaxed structure and formation energy", "method": {"name": "r²SCAN", "program": "our DFT code", "known_error": "On alloys and other crystals with few anions or none in our tests, it missed measured formation enthalpies by 0.05 eV per atom and volumes by 1.5% on average. Its competing phases and elements may have used any of our builds. Put on one zero, their energies agreed within 0.13 meV per atom in nine of ten, but about one magnetic run in fifty ended in another state."}, "notes": ["A learned potential took the relaxation's first steps, and DFT finished it. No distortion of lower symmetry was looked for, except any that an order of spins or orbitals brings, so the crystal may be unstable against one.", "The values with spin–orbit coupling rest on a further run, with no atom moved. All the others leave it out. In our tests on six compounds, our DFT code and VASP differed by 0.01 eV per atom on average in the coupling's effect on the formation energy.", "The hull is built from a list of measured and predicted phases of these elements, in the same method. Most of those were relaxed by a learned potential and then loosely by DFT, which in a few left the potential's cell as it was.", "In our tests the cohesive energies of 22 transition metals missed by 0.4 eV per atom on average, and a compound carries its elements' errors in proportion.", "Without spin–orbit coupling, which lowers free atoms of Tl, Pb, Bi and Po, the cohesive energy is too high.", "The states at the Fermi level are averaged over about 0.1 eV.", "A label such as Pd1 counts that element's sites, in the structure's order.", "The formation energy is relative to hcp Hf, fcc Pd (ferromagnetic in r²SCAN, unlike the real metal; the moments lower that metal by about 10 meV per Pd atom) and rhombohedral Bi.", "Our list of phases has no other structure of this formula, so none was compared."], "values": {"formation_energy_eV_per_atom": -0.551, "energy_above_hull_meV_per_atom": 12, "cohesive_energy_eV_per_atom": 4.71, "band_gap_eV": 0.0, "states_at_fermi_level_per_eV_per_atom": 0.37, "unenhanced_sommerfeld_coefficient_mJ_per_K2_per_mol_of_atoms": 0.86, "density_g_per_cm3": 12.89, "volume_Å3_per_atom": 16.52, "magnetic_order": "none", "formation_energy_with_spin_orbit_eV_per_atom": -0.532, "band_gap_with_spin_orbit_eV": 0.0, "states_at_fermi_level_with_spin_orbit_per_eV_per_atom": 0.38, "dimensions_of_bonding": 3, "is_polar": false, "nearest_neighbours_Å": {"Hf–Pd": 2.79, "Pd–Pd": 2.79, "Pd–Bi": 2.85}, "neighbours": {"Hf": "12 Pd (8 at 2.79 and 4 at 2.85 Å) [cuboctahedron]", "Pd1": "8 Pd at 2.79 Å and 4 Hf at 2.85 Å [cuboctahedron]", "Pd2": "4 Bi at 2.85 Å and 8 Pd at 2.94 Å [cuboctahedron]", "Pd3": "2 Hf at 2.79 Å, 8 Pd (2 at 2.79, 4 at 2.85 and 2 at 2.94 Å) and 2 Bi at 2.94 Å [cuboctahedron]", "Bi": "12 Pd (4 at 2.85 and 8 at 2.94 Å) [cuboctahedron]"}, "lowest_mixture_of_other_formulas": [{"formula": "Pd5Bi2", "space_group": "C2/m", "share_of_atoms": 0.438, "formation_energy_eV_per_atom": -0.256, "structure_is_from": "the Materials Project"}, {"formula": "HfPd3", "space_group": "P6_3/mmc", "share_of_atoms": 0.375, "formation_energy_eV_per_atom": -0.881, "structure_is_from": "the Materials Project"}, {"formula": "HfPd5", "space_group": "Cmmm", "share_of_atoms": 0.188, "formation_energy_eV_per_atom": -0.64, "structure_is_from": "the Materials Project"}], "energy_above_that_mixture_meV_per_atom": 12}, "structure": {"cell": {"a": 4.034, "c": 8.121}, "sites": [["Hf", "1a", 0, 0, 0], ["Pd", "1c", 0.5, 0.5, 0], ["Pd", "1d", 0.5, 0.5, 0.5], ["Pd", "4i", 0, 0.5, 0.2368], ["Bi", "1b", 0, 0, 0.5]], "relaxed_in": "r²SCAN", "before_relaxation": {"source": "a calculated one from the Alexandria database", "space_group": "P4/mmm", "cell": {"a": 4.074, "c": 8.175}, "sites": [["Hf", "1a", 0, 0, 0], ["Pd", "1c", 0.5, 0.5, 0], ["Pd", "1d", 0.5, 0.5, 0.5], ["Pd", "4i", 0, 0.5, 0.236], ["Bi", "1b", 0, 0, 0.5]]}}, "notes_on_the_results": {"notes": ["The relaxed crystal is itself among the listed phases, one from Alexandria.", "No lower state came from starting with parallel or opposed spins."]}, "run_times": {"relaxation_and_ground_state": ["The learned potential PET-MAD, first guess at the structure, which DFT may not use (8 atoms): 11 s on 4 vCPUs (Intel Xeon).", "Our DFT code, r²SCAN single point, 11 runs: from 8 s (8 atoms, 64 k-points, spin-polarised) to 36 s (16 atoms, 144 k-points, spin-polarised, light settings) on 4 vCPUs (AMD EPYC), summing to 2.9 min.", "Our DFT code, r²SCAN single point (16 atoms, 144 k-points, spin-polarised, light settings): 9 s on 16 vCPUs (AMD EPYC).", "Our DFT code, r²SCAN relaxation (8 atoms, 294 k-points, 5 steps): 18 s on 4 vCPUs (AMD EPYC).", "Our DFT code, r²SCAN single point with band energies (8 atoms, 384 k-points, bands at 160 k-points): 24 s on 4 vCPUs (AMD EPYC).", "Our DFT code, r²SCAN single point with density of states (8 atoms, 128 k-points, 1,024-point k-mesh for the density of states): 20 s on 4 vCPUs (AMD EPYC).", "Our DFT code, r²SCAN+SOC single point with density of states (8 atoms, 128 k-points, 1,024-point k-mesh for the density of states): 20 s on 16 vCPUs (AMD EPYC).", "Together these used 24 vCPU-minutes."]}}